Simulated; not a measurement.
{"formula": "C16H22CdN4O8", "space_group": "P-1", "property": "orbital make-up of the electronic states", "method": {"name": "r²SCAN+rVV10, with Löwdin's projections of the states", "program": "our DFT code", "known_error": "In our tests on 61 crystals, our DFT code and VASP agreed within 0.05 eV on a centre and 1 point on a share nine times in ten, but another choice of orbitals often changes a share by 10 to 60% of itself, and typically moves a centre by 0.1 eV, or by 0.3 for an early metal's d and 0.7 for a metal's p."}, "notes": ["Our DFT code projects the states on free atoms' orbitals, made orthogonal by Löwdin's method, and our own script averages over energy, so counts and shares are approximate.", "A shell's centre is the mean energy of the middle 80% of its filled states, over all its element's atoms, and its marks are the means around their 10% and 90% points. Its count includes its share of the bonds, so a formally empty shell has one too.", "What a shell has below the lowest energy that is counted, as in the 2s bands of N, O and F, is left out, so its count can be short.", "In our tests against measurement (in arXiv:1505.05245 and arXiv:2007.11150), r²SCAN put the d states of Zn and Cd 1.6 to 3.2 eV too high.", "Energies are from the valence-band top, and states are counted down to −12 eV, or −17 for Cd 4d. A shell may have gaps between its marks, so its centre is a mean and needn't be a level. Weight in a distant band can pull a mark far out, and the centre too.", "The shares of the highest filled and the lowest empty state are means over any states that are degenerate with them. Those within 0.3 eV can differ, since a flatter band nearby can outweigh that state.", "The rest of the states lies in shells that aren't named, such as most elements' outer s, or in no orbital, as between the atoms. Most metals' empty p shells aren't projected on, so their neighbours' counts and shares take in part of that weight.", "The remaining notes are on the crystal's structure and ground state.", "The gap in r²SCAN+rVV10 is typically 20 to 30% too narrow, by our tests."], "values": {"filled_shells": {"N 2p": {"electrons_per_atom": 3.4, "centre_eV": -4.1, "lower_mark_eV": -8.7, "upper_mark_eV": -0.6}, "H 1s": {"electrons_per_atom": 0.6, "centre_eV": -5.94, "lower_mark_eV": -9.4, "upper_mark_eV": -2.7}, "Cd 4d": {"electrons_per_atom": 10.0, "centre_eV": -6.02, "lower_mark_eV": -6.8, "upper_mark_eV": -4.3}, "C 2p": {"electrons_per_atom": 2.7, "centre_eV": -5.09, "lower_mark_eV": -9.6, "upper_mark_eV": -1.5}, "O 2p": {"electrons_per_atom": 4.9, "centre_eV": -3.24, "lower_mark_eV": -7.4, "upper_mark_eV": -0.6}}, "shares_within_0.3_eV_of_the_valence_band_top_percent": {"O 2p": 70, "C 2p": 16, "N 2p": 6, "H 1s": 2, "Cd 4d": 2, "the rest": 4}, "shares_within_0.3_eV_of_the_conduction_band_bottom_percent": {"C 2p": 81, "N 2p": 16, "the rest": 2}, "shares_of_the_highest_filled_state_percent": {"O 2p": 76, "C 2p": 16, "Cd 4d": 2, "H 1s": 2, "N 2p": 1, "the rest": 4}, "shares_of_the_lowest_empty_state_percent": {"C 2p": 81, "N 2p": 15, "the rest": 3}}, "structure": {"cell": {"a": 7.261, "b": 8.329, "c": 8.699, "alpha": 94.36, "beta": 112.37, "gamma": 103.57}, "sites": [["N", "2i", 0.0283, 0.5676, 0.4642], ["N", "2i", 0.1414, 0.0174, 0.2908], ["H", "2i", 0.0303, 0.2281, 0.7478], ["H", "2i", 0.1108, 0.5426, 0.2618], ["H", "2i", 0.137, 0.7117, 0.7034], ["H", "2i", 0.1673, 0.7162, 0.0553], ["H", "2i", 0.1777, 0.4513, 0.1347], ["H", "2i", 0.321, 0.8309, 0.9928], ["H", "2i", 0.3247, 0.2623, 0.3501], ["H", "2i", 0.304, 0.5542, 0.9094], ["H", "2i", 0.392, -0.0019, 0.7659], ["H", "2i", 0.4435, 0.4724, 0.8097], ["H", "2i", 0.4992, 0.2601, 0.6589], ["Cd", "1a", 0, 0, 0], ["C", "2i", 0.0878, 0.8769, 0.3463], ["C", "2i", 0.1121, 0.7074, 0.5708], ["C", "2i", 0.1751, 0.8633, 0.5163], ["C", "2i", 0.2858, 0.1515, 0.4025], ["C", "2i", 0.3225, 0.0042, 0.6326], ["C", "2i", 0.3797, 0.15, 0.574], ["C", "2i", 0.3958, 0.2807, 0.0433], ["C", "2i", 0.4575, 0.545, 0.926], ["O", "2i", 0.177, 0.8012, 0.9845], ["O", "2i", 0.1887, 0.5617, 0.1922], ["O", "2i", 0.2184, 0.2732, 0.0431], ["O", "2i", 0.4488, 0.1528, 0.017]], "relaxed_in": "r²SCAN+rVV10", "starting_structure": "a measured one from the Crystallography Open Database"}, "ground_state": {"method": "r²SCAN+rVV10", "program": "our DFT code", "energy_above_hull_meV_per_atom": 173, "magnetic_order": "none"}, "notes_on_the_results": {"notes": ["The remaining notes are on the crystal's structure and ground state.", "Its volume ends 5% smaller than in the measured structure from which it began. The calculation leaves out thermal and zero-point expansion."]}, "run_times": {"this_property": ["Our DFT code, r²SCAN+rVV10 single point with density of states (51 atoms, 4×4×4 k-mesh, 441-point k-mesh for the density of states): 2.0 min on 16 vCPUs (AMD EPYC)."]}}